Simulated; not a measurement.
{"formula": "PdAs2", "space_group": "C2/c", "property": "band gap", "method": {"name": "HSE06, without phonons or spin–orbit coupling, but for the values that name the coupling", "program": "dft", "known_error": "In our tests on nine compounds of Pd, Pt or Ir without moments, none an oxide, fluoride or chloride, HSE06 missed the measured gap by 0.3 eV on average, either way."}, "notes": ["HSE06's band edges were sought on its k-mesh, at points where the ground state's bands lie at or near their edges, and where its own levels pointed to a narrower gap. So a place that symmetry doesn't fix is usually taken from those bands, and is only rough.", "Coordinates of k are in the reciprocal axes of the conventional cell."], "caution": "The crystal's structure or ground state is in some doubt; see the notes after the results.", "structure": {"cell": {"a": 7.159, "b": 6.207, "c": 6.223, "beta": 120.17}, "sites": [["Pd", "4c", 0.25, 0.25, 0], ["As", "8f", 0.1958, 0.1154, 0.3337]], "relaxed_in": "r²SCAN", "starting_structure": "a calculated one from the Alexandria database"}, "values": {"band_gap_eV": 0.78, "gap_type": "indirect", "valence_top_at": "zone-boundary point k = (0.5, 0.5, −0.5)", "conduction_bottom_at": "near k = (0.28, 0.5, −0.44)", "least_direct_gap_eV": 0.92, "least_direct_gap_at": "near k = (0.32, 0.49, −0.43)", "band_gap_with_spin_orbit_eV": 0.78}, "ground_state": {"method": "r²SCAN", "program": "dft", "energy_above_hull_meV_per_atom": 14, "band_gap_eV": 0.53, "magnetic_order": "none"}, "notes_on_the_results": {"notes": ["At their nearest, the two edges' k-points lie 0.20 Å⁻¹ apart.", "Spin–orbit coupling doesn't change the gap in r²SCAN on this structure, and so is taken not to change HSE06's.", "The remaining notes are on the crystal's structure and ground state.", "The crystal lies 14 meV per atom above another structure of this formula, a measured one (COD 9012346) in space group Pa-3."]}, "run_times": {"this_property": ["HSE06 single point with band energies (6 atoms, 147 k-points, bands at 8 k-points): 18 s on 16 vCPUs (AMD EPYC).", "r²SCAN+SOC single point with band energies (6 atoms, 144 k-points, with a search for the band edges over many further k-points): 15 s on 16 vCPUs (AMD EPYC).", "Together these used 8.8 vCPU-minutes.", "Of these, the runs added for a study of the band edges with spin–orbit coupling (methods run: r²SCAN+SOC) used 4.0 vCPU-minutes.", "A calculation may also rest on runs that weren't added for it."]}}